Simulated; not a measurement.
{"formula": "Al2BiP", "space_group": "I-42d", "property": "second-order optical susceptibility", "method": {"name": "r²SCAN perturbation theory to third order, for the electrons at low frequency with the ions held, on the structure from r²SCAN+rVV10", "program": "The DFT code, with our own scripts for the figures over directions", "known_error": "In our tests on CdTe, ZnGeP₂, GaAs and ZnO, whose gaps in r²SCAN are under 1.5 eV, the largest entries were 1.2, 1.2, 1.35 and 3.2 times those measured with infrared light (ZnO's by Zu et al., arXiv:2304.14532), and a smaller entry was far rougher."}, "notes": ["The response has local fields but no excitons, and keeps r²SCAN's own gap, which is about 1.2 eV on its k-mesh, though a mesh can miss the band edges.", "d is half of χ⁽²⁾, in Voigt's notation with x, y and z along a, b and c. Symmetry, and Kleinman's at low frequency, gives the entries that aren't listed, and all change sign in the inverted crystal.", "A powder's d is Kurtz and Perry's root mean square over orientations, which ignores phase matching. The largest d is a size, without its sign.", "A direction in square brackets is a lattice vector's.", "If spin–orbit coupling, which this response leaves out, makes the real gap narrower than r²SCAN's is without it, the electrons' response is probably larger, and if it closes or inverts the gap these values don't hold.", "The tests that give the known error had no compound of Bi.", "The remaining notes are on the crystal's structure and ground state.", "Without spin–orbit coupling, the gap in r²SCAN+rVV10 of a compound of Pb, Bi or Po can be far wider than the real one, as it is in PbTe and Bi₂Te₃.", "With spin–orbit coupling a gap in r²SCAN+rVV10 is usually too narrow, so it needn't be nearer the real one than the gap without."], "structure": {"cell": {"a": 5.901, "c": 11.65}, "sites": [["Al", "8d", 0.297, 0.25, 0.125], ["Bi", "4a", 0, 0, 0], ["P", "4b", 0, 0, 0.5]], "relaxed_in": "r²SCAN+rVV10", "starting_structure": "a calculated one from the Alexandria database"}, "values": {"powder_d_pm_per_V": 29.9, "largest_d_with_pump_and_harmonic_polarised_alike_pm_per_V": 40.9, "light_polarised_for_that_d": "along [221]", "d_pm_per_V": {"d14": -35.4}, "refractive_indices_for_light_polarised": {"across c": 3.258, "along c": 3.261}, "miller_ratio_pm_per_V": 0.034}, "ground_state": {"method": "r²SCAN+rVV10", "program": "dft", "energy_above_hull_meV_per_atom": 66, "magnetic_order": "none"}, "notes_on_the_results": {"notes": ["Miller's ratio is the powder's d over the cube of the mean linear susceptibility. The run bounds its own numerical error at 0.04 pm/V in an entry of d."]}, "run_times": {"this_property": ["r²SCAN DFPT Raman tensors and χ⁽²⁾ with their ground state (8 atoms, 4×4×4 k-mesh, 10×10×10 k-mesh for the density and further k-points of its own for the field's response): 5.1 min on 16 vCPUs (Intel Xeon)."]}}